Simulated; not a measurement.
{"formula": "Mg2Ag2Sn", "space_group": "P4/mbm", "property": "electric field gradients and quadrupole couplings", "method": {"name": "r²SCAN", "program": "dft", "known_error": "In our tests on 74 crystals, 83 quadrupole couplings of various elements lay typically 10% from the measured ones, and within 25% four times in five, though small ones can be far off."}, "notes": ["The gradients are for atoms at rest. Vzz is the tensor's principal value of largest size. A coupling is the size of eQVzz/h, for the isotope's tabulated quadrupole moment Q (Stone, IAEA, INDC(NDS)-0833, 2021).", "Spin–orbit coupling is left out, which can move the gradients at and beside Sn. In our tests it moved some heavy elements' by next to nothing, and Bi's in Bi₂Se₃ by over half."], "caution": "Some of these results are doubtful; see the notes after them.", "structure": {"cell": {"a": 7.802, "c": 3.28}, "sites": [["Mg", "4g", 0.1661, 0.6661, 0], ["Ag", "4h", 0.3705, 0.8705, 0.5], ["Sn", "2b", 0, 0, 0.5]], "relaxed_in": "r²SCAN", "starting_structure": "a calculated one from the Alexandria database"}, "values": {"sites": {"Mg": {"Vzz_1e21_V_per_m2": 1.42, "asymmetry": 0.36, "Vzz_axis": "at right angles to c", "isotope": "25Mg", "quadrupole_coupling_size_MHz": 6.85, "highest_NQR_line_MHz": 2.01}, "Ag": {"Vzz_1e21_V_per_m2": -3.43, "asymmetry": 0.39}, "Sn": {"Vzz_1e21_V_per_m2": 4.75, "asymmetry": 0.0}}}, "ground_state": {"method": "r²SCAN", "program": "dft", "energy_above_hull_meV_per_atom": 77, "magnetic_order": "none"}, "notes_on_the_results": {"notes": ["At Ag and Sn, a coarser mesh of k-points may change the gradient by up to a quarter, or by 0.04 × 10²¹ V/m² where it is small."]}, "run_times": {"this_property": ["r²SCAN single point with electric field gradients, 2 runs (10 atoms): 12 s (980 k-points) and 15 s (2,106 k-points) on 16 vCPUs (AMD EPYC)."]}}